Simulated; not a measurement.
{"formula": "KIrO3", "space_group": "Pn-3", "property": "band gap", "method": {"name": "HSE06, without phonons or spin–orbit coupling", "program": "dft", "known_error": "In our one test on a magnet of a 4d or 5d metal HSE06's gap was about 2 eV wider than the measured one, and in 44 magnetic insulators of 3d metals it missed by 0.7 eV on average."}, "notes": ["Whether the gap is direct is judged in the zone of the magnetic cell, which is twice as large as the crystal's primitive cell and folds its bands.", "HSE06 with spin–orbit coupling isn't set up here for magnets.", "Spin–orbit coupling, which is left out, may change this gap.", "An atomic sphere holds only a third to three quarters of a 4d or 5d ion's spin.", "The remaining notes are on the crystal's structure and ground state.", "Without a U, r²SCAN can turn an insulating oxide or halide with moments into a metal.", "The magnetic orders were compared without spin–orbit coupling, which is strong on Ir, and can change which is lowest.", "r²SCAN can give a metal moments that are too large, or that the real one lacks, and can choose the wrong order."], "caution": "Some of these results are doubtful; see the notes after them.", "values": {"band_gap_eV": 0.9, "gap_type": "indirect", "least_direct_gap_eV": 1.01, "band_gap_with_spin_orbit_eV": null, "sizes_of_the_largest_moments_within_atomic_spheres_μB": {"Ir": 0.78, "O": 0.23}}, "structure": {"origin_choice": 2, "cell": {"a": 9.457}, "sites": [["K", "4b", 0, 0, 0], ["K", "8e", 0.4043, 0.4043, 0.4043], ["Ir", "12g", 0.0917, 0.75, 0.25], ["O", "12f", 0.6121, 0.25, 0.25], ["O", "24h", 0.0461, 0.0972, 0.7464]], "relaxed_in": "r²SCAN", "starting_structure": "a calculated one from the Materials Project"}, "ground_state": {"method": "r²SCAN", "program": "dft", "energy_above_hull_meV_per_atom": 0, "band_gap_eV": 0.0, "band_gap_with_spin_orbit_eV": 0.0, "magnetic_order": "antiferromagnetic"}, "notes_on_the_results": {"notes": ["HSE06's state is the lower of two that were found with the d or f orbitals filled differently, by 6 meV per atom.", "HSE06 can hold up moments and open a false gap in a compound of a 4d or 5d metal that is really a metal, as many ruthenates and molybdates are.", "The structure was relaxed as a metal's, since r²SCAN leaves it no gap.", "The remaining notes are on the crystal's structure and ground state.", "An estimate puts this formula's other structure higher. It rests on a stored DFT result in the DFT code's r²SCAN.", "Spin–orbit coupling takes the ground state's density of states at the Fermi level from 0.29 to 0.42 per eV per atom.", "By the formula's charges, its Ir has four 5d electrons, and in an octahedron spin–orbit coupling usually leaves such an ion with no moment (J = 0). So the real crystal may well have no moments on Ir, and no order of them. In our tests K₂OsBr₆ and Ba₂YIrO₆ kept their moments even with the coupling, though both are really non-magnetic (Warzanowski et al., doi:10.1103/PhysRevB.108.125120, 2023; and Hammerath et al., arXiv:1707.06027, 2017).", "Spin–orbit coupling takes the ground state's largest spin moment from 0.45 to 0.30 μB."]}, "run_times": {"this_property": ["HSE06 single point with band energies, 2 runs (120 atoms, 2 k-points, bands at 3 k-points, spin-polarised): 4.5 to 9.4 min each on 32 vCPUs (Intel Xeon).", "PBEsol+U single point, 8 runs (120 atoms, 2 k-points, spin-polarised): 15 to 36 s each on 16 vCPUs, summing to 3.6 min.", "PBEsol+U search for the lowest filling of the orbitals (120 atoms, 2 k-points, spin-polarised, light settings): 41 min on 16 vCPUs (AMD EPYC).", "Together these used 19 vCPU-hours."]}}